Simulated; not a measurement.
{"formula": "SnS", "space_group": "Cmcm", "property": "phonon spectrum", "method": {"name": "harmonic phonons by finite displacements in r²SCAN+rVV10", "program": "Our DFT code for the forces and phonopy 4.13 for the interpolation, with our own scripts for the force constants and sums", "known_error": "In our tests of r²SCAN, 11 of 136 crystals with a measured structure had an imaginary mode, and in 7 crystals whose lowest mode was at 20i to 73i cm⁻¹, VASP's lay within 9 cm⁻¹ of it."}, "notes": ["The force constants are from frozen waves at 12 distinct wavevectors, on a superlattice that is at least 11 Å across.", "The LO–TO splitting is from Born charges and ε∞ found by perturbation theory in our DFT code with r²SCAN.", "The optical frequencies at Γ are without the shift of the longitudinal modes.", "The zone's boundary is listed only where a wave doubles the cell.", "The dispersion's lines are in the reciprocal axes of the conventional cell, and run from Γ up to the wave that doubles the primitive cell. A point with * is interpolated, which is least sure for the lowest branches, and can make a real mode imaginary. At ζ = 0 the longitudinal modes have their shift for that direction.", "A negative frequency is an imaginary one.", "Wavevectors q are in the reciprocal axes of the conventional cell. After ≡ comes the shortest equivalent one.", "The values leave out spin–orbit coupling.", "The remaining notes are on the crystal's structure and ground state.", "A real form can lie above another if it is made at high pressure or temperature. DFT can also misrank two forms, as r²SCAN puts rutile above anatase, and hcp Co above bcc."], "caution": "Some of these results are doubtful; see the notes after them.", "values": {"has_imaginary_modes": true, "most_imaginary_frequency_cm-1": -94, "most_imaginary_at": "Γ", "highest_frequency_cm-1": 297, "optical_frequencies_at_gamma_cm-1": [-94, -63, -25, 27, 104, 171, 174, 232, 252], "highest_longitudinal_frequency_at_gamma_cm-1": 295, "frequencies_at_zone_boundary_cm-1": {"q = (1, 0, 0) ≡ (0, 1, 0)": [-62, -46, -28, 17, 43, 55, 60, 99, 158, 168, 246, 297], "q = (1/2, 1/2, 1/2)": [-53, -53, 43, 43, 75, 75, 78, 78, 177, 177, 252, 252], "q = (1/2, 1/2, 0)": [52, 61, 64, 80, 129, 132, 197, 201, 208, 210, 246, 269], "q = (1, 0, 1/2) ≡ (0, 1, 1/2)": [54, 54, 66, 66, 135, 135, 197, 197, 202, 202, 260, 260], "q = (0, 0, 1/2)": [54, 54, 75, 75, 127, 127, 201, 201, 213, 213, 253, 253]}, "dispersion_cm-1": {"(ζ, 0, 0)": {"ζ = 0": [-94, -25, 0, 0, 0, 27, 104, 171, 174, 232, 234, 252], "ζ = 1/4*": [-54, 22, 46, 81, 84, 92, 116, 194, 196, 216, 240, 252], "ζ = 1/2": [53, 61, 63, 80, 125, 135, 197, 201, 207, 210, 247, 267], "ζ = 3/4*": [-3, 20, 55, 59, 100, 103, 110, 160, 191, 193, 247, 287], "ζ = 1": [-62, -46, -28, 17, 43, 55, 60, 99, 158, 168, 246, 297]}, "(0, ζ, 0)": {"ζ = 0": [-94, -63, -25, 0, 0, 0, 27, 104, 171, 174, 252, 295], "ζ = 1/4*": [-89, -61, -22, 14, 16, 23, 26, 103, 171, 172, 252, 296], "ζ = 1/2": [-76, -60, -4, 18, 27, 33, 42, 101, 167, 170, 249, 297], "ζ = 3/4*": [-61, -58, -15, 15, 38, 50, 55, 100, 161, 169, 247, 297], "ζ = 1": [-62, -46, -28, 17, 43, 55, 60, 99, 158, 168, 246, 297]}, "(0, 0, ζ)": {"ζ = 0": [-63, -25, 0, 0, 0, 27, 104, 171, 174, 222, 232, 252], "ζ = 1/8*": [-31, -10, 21, 42, 46, 59, 102, 181, 182, 218, 233, 256], "ζ = 1/4*": [32, 35, 49, 71, 94, 103, 116, 197, 199, 213, 237, 261], "ζ = 3/8*": [49, 50, 66, 77, 118, 118, 169, 209, 210, 212, 245, 259], "ζ = 1/2": [54, 54, 75, 75, 127, 127, 201, 201, 213, 213, 253, 253]}}, "density_of_states": {"bin_width_cm-1": 20, "percent_of_modes": [1, 5, 14, 12, 7, 9, 4, 1, 7, 9, 8, 0, 12, 4, 1], "percent_imaginary": 5.1}, "mean_frequency_cm-1": null, "zero_point_energy_meV_per_atom": null, "vibrational_entropy_J_per_K_mol_atoms": null, "isochoric_heat_capacity_J_per_K_mol_atoms": null}, "structure": {"cell": {"a": 4.062, "b": 11.565, "c": 4.063}, "sites": [["Sn", "4c", 0, 0.1251, 0.25], ["S", "4c", 0, 0.3476, 0.25]], "relaxed_in": "r²SCAN+rVV10", "starting_structure": "a calculated one from the Materials Project"}, "ground_state": {"method": "r²SCAN+rVV10", "program": "our DFT code", "energy_above_hull_meV_per_atom": 23, "magnetic_order": "none"}, "notes_on_the_results": {"notes": ["There are imaginary modes at 7 of the 12 wavevectors that were calculated. The lowest calculated mode is 94i cm⁻¹ at Γ. It has 79% of its kinetic energy on S and 21% on Sn, and moves the atoms mostly along c. S moves furthest. So the crystal would distort at 0 K, unless zero-point motion prevents it. Heat can make such a structure stable, which harmonic phonons can't show.", "The sums over the modes don't count as values, since they need every mode to be real. With every imaginary mode, which is 5.1% of all, taken as a real one of the same size, the sums over the zone give a mean frequency of 131 cm⁻¹, a zero-point energy of 24.5 meV per atom, and at 298 K an entropy of 42.5 and a heat capacity of 23.9 J/(K·mol of atoms).", "The remaining notes are on the crystal's structure and ground state.", "The crystal lies 23 meV per atom above another structure of this formula, a measured one (COD 8104281) in space group Pnma.", "In r²SCAN+rVV10, a gap as narrow as this crystal's is often half the real one, or less."]}, "run_times": {"this_property": ["Our DFT code, r²SCAN+rVV10 single point, 43 runs: from 8 s (4 atoms, 768 k-points) to 32 s (16 atoms, 192 k-points) on 16 vCPUs (AMD EPYC), summing to 14 min.", "Our DFT code, r²SCAN DFPT permittivity and Born charges with their ground state (4 atoms, 240 k-points, 750-point k-mesh for the density and further k-points of its own for the field's response): 65 s on 4 vCPUs (AMD EPYC).", "phonopy, phonon spectrum and thermal properties from given force constants (4 atoms): 2 s on 4 vCPUs (AMD EPYC).", "phonopy, phonon density of states from given force constants (4 atoms): 2 s on 4 vCPUs (AMD EPYC).", "phonopy, phonon dispersion from given force constants (4 atoms): 2 s on 4 vCPUs (AMD EPYC).", "Together these used 3.9 vCPU-hours."]}}